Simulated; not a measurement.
{"formula": "Ca2Cu3AgAl4", "space_group": "P-4m2", "property": "plasma frequency and Fermi velocity", "method": {"name": "r²SCAN", "program": "The DFT code and BoltzTraP2 26.3.1", "known_error": "In our tests on 28 metals, its plasma frequencies missed the measured ones by 13% in the median and were mostly too high, most of all in the magnets Fe and FeSn, at 1.7 and 2.6 times the measured."}, "notes": ["BoltzTraP2 interpolated the bands from 1768 irreducible k-points. The sums over the Fermi surface are at 300 K, without spin–orbit coupling. The plasma frequency is Drude's, unscreened. All electrons are taken to have one mean free path λ, which isn't calculated. Correlations that make electrons heavier are left out."], "values": {"plasma_frequency_eV": 5.91, "rms_fermi_velocity_1e5_m_per_s": 7.28, "resistivity_times_mean_free_path_1e-16_ohm_m2": 10.7, "lowest_plasma_frequency_eV": 4.42, "highest_plasma_frequency_eV": 6.53, "resistivity_times_mean_free_path_along_best_axis_1e-16_ohm_m2": 8.78, "resistivity_times_mean_free_path_along_worst_axis_1e-16_ohm_m2": 19.0}, "structure": {"cell": {"a": 4.18, "c": 10.543}, "sites": [["Ca", "2g", 0, 0.5, 0.2565], ["Cu", "1a", 0, 0, 0], ["Cu", "2g", 0, 0.5, 0.6297], ["Ag", "1b", 0.5, 0.5, 0], ["Al", "1c", 0.5, 0.5, 0.5], ["Al", "1d", 0, 0, 0.5], ["Al", "2g", 0, 0.5, 0.862]], "relaxed_in": "r²SCAN", "starting_structure": "a calculated one from the Alexandria database"}, "ground_state": {"method": "r²SCAN", "program": "dft", "energy_above_hull_meV_per_atom": 86, "magnetic_order": "none"}, "notes_on_the_results": {"notes": ["The plasma frequency is 6.53 eV in the ab plane and 4.42 along c, with a root mean square of 5.91. On their own k-mesh, these sums have 0.46 states per eV and atom at the Fermi level.", "The resistivity times λ is 8.78 × 10⁻¹⁶ Ω m² in the ab plane and 19.0 along c, with a harmonic mean of 10.7."]}, "run_times": {"this_property": ["r²SCAN single point with band energies (10 atoms, 256 k-points, bands at 50 k-points): 26 s on 4 vCPUs (AMD EPYC).", "r²SCAN single point with band energies, 9 runs (10 atoms, 256 k-points): from 13 s (bands at 126 k-points) to 29 s (bands at 884 k-points) on 16 vCPUs (AMD EPYC), summing to 2.9 min.", "BoltzTraP2, band interpolation and Boltzmann transport, 5 runs (10 atoms, 8 bands): from 6 s (50 irreducible k-points) to 42 s (1,768 irreducible k-points) on 4 vCPUs (AMD EPYC), summing to 89 s.", "Together these used 55 vCPU-minutes."]}}